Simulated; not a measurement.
{"formula": "LaAlSn2", "space_group": "P4/mmm", "property": "plasma frequency and Fermi velocity", "method": {"name": "r²SCAN", "program": "The DFT code and BoltzTraP2 26.3.1", "known_error": "In our tests on 28 metals, its plasma frequencies missed the measured ones by 13% in the median and were mostly too high, most of all in the magnets Fe and FeSn, at 1.7 and 2.6 times the measured."}, "notes": ["BoltzTraP2 interpolated the bands from 1200 irreducible k-points. The sums over the Fermi surface are at 300 K, without spin–orbit coupling. The plasma frequency is Drude's, unscreened. All electrons are taken to have one mean free path λ, which isn't calculated. Correlations that make electrons heavier are left out."], "values": {"plasma_frequency_eV": 5.8, "rms_fermi_velocity_1e5_m_per_s": 8.65, "resistivity_times_mean_free_path_1e-16_ohm_m2": 13.7, "lowest_plasma_frequency_eV": 5.65, "highest_plasma_frequency_eV": 5.88, "resistivity_times_mean_free_path_along_best_axis_1e-16_ohm_m2": 13.6, "resistivity_times_mean_free_path_along_worst_axis_1e-16_ohm_m2": 13.8}, "structure": {"cell": {"a": 4.687, "c": 4.7}, "sites": [["La", "1a", 0, 0, 0], ["Al", "1c", 0.5, 0.5, 0], ["Sn", "2e", 0, 0.5, 0.5]], "relaxed_in": "r²SCAN", "starting_structure": "a calculated one from the Alexandria database"}, "ground_state": {"method": "r²SCAN", "program": "dft", "energy_above_hull_meV_per_atom": 77, "magnetic_order": "none"}, "notes_on_the_results": {"notes": ["The plasma frequency is 5.88 eV in the ab plane and 5.65 along c, with a root mean square of 5.80. On their own k-mesh, these sums have 0.44 states per eV and atom at the Fermi level.", "The resistivity times λ is 13.6 × 10⁻¹⁶ Ω m² in the ab plane and 13.8 along c, with a harmonic mean of 13.7."]}, "run_times": {"this_property": ["r²SCAN single point with band energies, 6 runs (4 atoms, 432 k-points): from 9 s (bands at 80 k-points) to 15 s (bands at 320 k-points) on 4 vCPUs (AMD EPYC), summing to 76 s.", "r²SCAN single point with band energies (4 atoms, 432 k-points, bands at 1,200 k-points): 10 s on 16 vCPUs (AMD EPYC).", "BoltzTraP2, band interpolation and Boltzmann transport, 4 runs (4 atoms, 3 bands): from 8 s (80 irreducible k-points) to 16 s (1,200 irreducible k-points) on 4 vCPUs (Intel Xeon), summing to 41 s.", "Together these used 10 vCPU-minutes."]}}